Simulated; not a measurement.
{"formula": "CaIrO3", "space_group": "Cmcm", "property": "the elastic constants, and the bulk, shear and Young's moduli", "method": {"name": "small strains, starting from the crystal as relaxed in PBE", "program": "our DFT code", "run_in": "PBE", "as_run": ["Our DFT code strained the relaxed crystal, in PBE."], "in_general": "The cell is strained slightly along each independent direction, its atoms are relaxed, and the elastic constants are read from the stresses, in the ground state's own method and magnetic order. The moduli are Hill's means for a dense polycrystal at 0 K. They say how a perfect crystal gives at first, and nothing of when it yields or breaks. Our DFT code, VASP or ABINIT gives the forces and stresses, and our own scripts fit the constants to them. Outside our DFT code they also relax the atoms, and they correct VASP's stress for its cutoff.", "caveats": ["The ground state's runs didn't search the filling of the open d or f shell, so a state of lower energy, perhaps with a gap, may have been missed."]}, "notes": ["Our DFT code strained the relaxed crystal, in PBE."], "structure": {"cell": {"a": 3.204, "b": 9.865, "c": 7.338}, "sites": [["Ca", "4c", 0, 0.2491, 0.25], ["Ir", "4a", 0, 0, 0], ["O", "4c", 0, 0.922, 0.25], ["O", "8f", 0, 0.3749, 0.5498]], "relaxed_in": "PBE", "starting_structure": "a measured one from the Crystallography Open Database"}, "values": {"bulk_modulus_in_GPa": 159, "shear_modulus_in_GPa": 71, "Young's_modulus_in_GPa": 186}, "notes_on_the_results": {"notes": ["Elastic constants in GPa (atoms relaxed under strains of about 2%, x along a and y in the plane of a and b): C₁₁ = 368, C₁₂ = 89.2, C₁₃ = 67.2, C₂₂ = 218, C₂₃ = 112, C₃₃ = 327, C₄₄ = 56.1, C₅₅ = 46.4, C₆₆ = 66.1.", "A polycrystal, by Hill's mean: bulk modulus 159 GPa, shear modulus 71.4 GPa, Young's modulus 186 GPa, Poisson's ratio 0.30."]}, "run_times": {"this_calculation": ["Our DFT code, PBE relaxation in a fixed cell for the elastic constants, 7 runs (20 atoms, 1,296 k-points, spin-polarised): from 2.7 min (4 steps) to 13 min (7 steps) on 16 vCPUs, summing to 48 min."]}}